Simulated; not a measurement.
{"formula": "Co3O4", "space_group": "Fd-3m", "property": "surface energy and band edges", "of": {"face": "(1 0 0)", "terminations": ["2 O, with 2 Co at 0.11 Å beneath it as cut", "Co, with 2 O at 0.90 Å beneath it as cut"]}, "method": {"name": "r²SCAN+U (U = 2.3 eV on Co) on a slab", "program": "dft"}, "notes": ["The cut breaks 18.4 Co–O (1.91 to 1.95 Å) bonds per nm², for the two new faces together.", "The slab's two sides differ, so its energy and stress are their means, and any pair of numbers is in the order of the terminations.", "With a U, the d or f electrons at a face may have several states, and no other was sought.", "The slab is bare and stoichiometric. A learned potential (PET-OMat) chose its cut.", "The remaining notes are on the crystal's structure and ground state.", "In our tests on oxides, the gap in r²SCAN with a U missed measured ones by 0.5 eV on average, and was about as often too wide as too narrow.", "r²SCAN+U can choose the wrong magnetic order, or give one to a crystal that really has none."], "caution": "Some of these results are doubtful; see the notes after them.", "structure": {"origin_choice": 2, "cell": {"a": 8.085}, "sites": [["Co", "8a", 0.125, 0.125, 0.125], ["Co", "16d", 0.5, 0.5, 0.5], ["O", "32e", 0.2639, 0.2639, 0.2639]], "relaxed_in": "r²SCAN+U (U = 2.3 eV on Co)", "starting_structure": "a measured one from the Crystallography Open Database", "slab": {"atoms": 140, "thickness_A": 20.2, "surface_cell": {"a": 5.72, "b": 11.43, "gamma": 90.0}}}, "values": {"mean_surface_energy_J_per_m2": null, "ionisation_energy_eV": null, "electron_affinity_eV": null}, "ground_state": {"method": "r²SCAN+U", "program": "dft", "energy_above_hull_meV_per_atom": 0, "magnetic_order": "antiferromagnetic"}, "notes_on_the_results": {"notes": ["As cut, the slab has an electric field inside, from a polar cut or from charge that passes between its sides, and it wasn't relaxed. Another termination of this face needn't have one. Such a field tilts a slab's levels, and makes its energy depend on its thickness. So its figures are unreliable, and none is given as a value."], "on_the_method": {"known_error": "None applies, since it gives no value."}}, "run_times": {"this_property": ["The learned potential PET-OMat, first guess at the structure, which DFT may not use (28 atoms): 16 s on 4 vCPUs (Intel Xeon).", "The learned potential PET-OMat, screening and relaxations of candidate slabs, 4 runs: from 90 s (at most 96 atoms, 1 face) to 5.6 min (at most 186 atoms, 2 faces) on 16 vCPUs (AMD EPYC), summing to 13 min.", "r²SCAN+U single point, 3 runs (spin-polarised): from 24 s (28 atoms, 80 k-points) to 15 min (140 atoms, 8 k-points, cell with vacuum) on 16 vCPUs (AMD EPYC), summing to 20 min.", "r²SCAN+U single point (28 atoms, 48 k-points, spin-polarised): 53 s on 4 vCPUs (AMD EPYC).", "r²SCAN+U single point (140 atoms, 50 k-points, spin-polarised, cell with vacuum): 64 min on 32 vCPUs (Intel Xeon).", "r²SCAN+U single point, with its SCF unconverged, 2 runs (84 atoms, 16 k-points, spin-polarised, cell with vacuum): 96 min to 2.4 h each on 16 vCPUs (AMD EPYC).", "r²SCAN+U single point, with its SCF unconverged, 2 runs (140 atoms, 12 k-points, spin-polarised, cell with vacuum): 1.7 to 3.5 h each on 32 vCPUs (AMD EPYC).", "r²SCAN+U single point, out of memory (84 atoms, 16 k-points, spin-polarised, cell with vacuum): 10 s on 16 vCPUs (AMD EPYC).", "r²SCAN+U single point, out of memory, 2 runs (140 atoms, spin-polarised, cell with vacuum): 14 s (12 k-points) and 2.0 min (60 k-points) on 32 vCPUs.", "r²SCAN+U single point, 3 runs (spin-polarised): from 35 s (28 atoms, 135 k-points) to 52 min (140 atoms, 16 k-points, cell with vacuum) on 16 vCPUs (AMD EPYC), summing to 61 min.", "r²SCAN+U relaxation in a fixed cell, 2 runs (spin-polarised): 67 s (28 atoms, 48 k-points, 5 steps) and 27 min (84 atoms, 6 k-points, cell with vacuum, 28 steps) on 16 vCPUs (AMD EPYC).", "r²SCAN+U single point with band energies (28 atoms, 32 k-points, bands at 1 k-point, spin-polarised): 22 s on 4 vCPUs (AMD EPYC).", "HSE06 single point with band energies (28 atoms, 32 k-points, bands at 1 k-point, spin-polarised): 76 s on 16 vCPUs (AMD EPYC).", "Together these used 296 vCPU-hours.", "These runs were for 5 cuts of its faces together."]}}